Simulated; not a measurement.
{"formula": "Ba8Ag3Au", "space_group": "R-3m", "property": "electric field gradients and quadrupole couplings", "method": {"name": "r²SCAN+rVV10", "program": "dft", "known_error": "In our tests on 74 crystals, none a known magnet or with a U, 83 quadrupole couplings lay typically 10% from the measured ones, but small ones can be far off, and in four salts with nearly degenerate d orbitals Fe's Mössbauer splittings were mostly 1.6 to 3 times too large."}, "notes": ["Spin–orbit coupling is left out, which can move the gradients at and beside Au. In our tests it moved some heavy elements' by next to nothing, and Bi's in Bi₂Se₃ by over half.", "The gradients are those of the magnetic state, whose order, uneven filling of the orbitals or slight distortion can give a site a gradient or an asymmetry that the structure's symmetry forbids.", "The remaining notes are on the crystal's structure and ground state.", "r²SCAN+rVV10 can give a metal moments that are too large, or that the real one lacks, and can choose the wrong order."], "caution": "Some of these results are doubtful; see the notes after them.", "structure": {"cell": {"a": 9.564, "c": 22.463}, "sites": [["Ba", "6c", 0, 0, 0.2486], ["Ba", "18h", 0.1635, 0.8365, 0.5809], ["Ag", "9d", 0.5, 0, 0.5], ["Au", "3b", 0, 0, 0.5]], "relaxed_in": "r²SCAN+rVV10", "starting_structure": "a calculated one from the Alexandria database"}, "values": {"sites": null}, "ground_state": {"method": "r²SCAN+rVV10", "program": "dft", "energy_above_hull_meV_per_atom": 58, "magnetic_order": "ferromagnetic", "kind_of_order_is_decided_in_this_method": false}, "notes_on_the_results": {"notes": ["The gradients are for atoms at rest. Vzz is the tensor's principal value of largest size, in 10²¹ V/m², and η its asymmetry. C_Q is the size of eQVzz/h, for ¹⁹⁷Au, which has spin 3/2 and Q = +547 mb (Stone, IAEA, INDC(NDS)-0833, 2021). A site's number counts its element's sites in the structure's order. None is given as a value, since a gradient at Au didn't settle.", "The gradient at Au didn't settle, since its Vzz of about −0.24 changes by 0.77 on a coarser mesh of k-points.", "Vzz at other sites: Ba1 +2.16, Ba2 +1.81, Ag −0.57. Vzz at Ba and Ag is unsure, since it changes much with the k-points.", "At another element's site that isn't called unsure, a coarser mesh of k-points may change the gradient by up to a quarter, or by 0.04 × 10²¹ V/m² where it is small."]}, "run_times": {"this_property": ["r²SCAN+rVV10 single point with electric field gradients, 2 runs (12 atoms, spin-polarised, 800 eV cutoff): 4.9 min (196 k-points) and 6.8 min (7×7×7 k-mesh) on 16 vCPUs (AMD EPYC)."]}}